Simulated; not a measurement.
{"formula": "K2NaCoH6", "space_group": "Fm-3m", "property": "refractive index and optical absorption", "method": {"name": "r²SCAN by independent particles, moved to HSE06's gap, without excitons, local fields, phonons or spin–orbit coupling", "program": "dft"}, "notes": ["The onsets share the error of HSE06's gap. In our tests on eight compounds of Cr, Fe, Co or Ni without moments, HSE06's gap was always wider than the measured one, by 0.5 to 2.3 eV, about as much as it lay above plain r²SCAN's.", "The remaining notes are on the crystal's structure and ground state.", "The gap in r²SCAN is typically 20 to 30% too narrow, by our tests."], "caution": "Some of these results are doubtful; see the notes after them.", "structure": {"cell": {"a": 7.83}, "sites": [["K", "8c", 0.25, 0.25, 0.25], ["Na", "4a", 0, 0, 0], ["Co", "4b", 0.5, 0.5, 0.5], ["H", "24e", 0.2998, 0, 0]], "relaxed_in": "r²SCAN", "starting_structure": "a calculated one from the Open Quantum Materials Database"}, "values": {"refractive_index_at_long_wavelengths": 1.73, "electronic_permittivity": 2.99, "refractive_index_at_589_nm": 1.76, "abbe_number": 32, "onset_of_direct_absorption_at_1_per_μm_eV": 5.77, "onset_above_band_gap_eV": 1.74, "onset_of_direct_absorption_at_10_per_μm_eV": 5.87, "direct_absorption_at_589_nm_per_μm": 0, "efficiency_of_an_ideal_solar_cell_0.5_μm_thick_by_direct_absorption_percent": 0.0}, "ground_state": {"method": "r²SCAN", "program": "dft", "energy_above_hull_meV_per_atom": 3, "magnetic_order": "none"}, "notes_on_the_results": {"notes": ["The shift to HSE06's gap, of 2.00 eV, is probably set by d or f levels. It would then be false for the other transitions, and this spectrum far from the real one.", "Every transition is moved up by 2.00 eV, which makes the least direct gap 4.04 eV, as in HSE06. That is also its band gap.", "The transition across r²SCAN's least direct gap, at X, is forbidden or nearly so: its Kane energy 2|p|²/m is under 0.01 eV. The first transition at that point whose mean Kane energy is 1 eV or more lies 1.76 eV higher.", "Direct absorption that is under 1 per μm, but can still matter in a thick piece, begins at the least direct gap of 4.04 eV.", "Up to 11 eV, the mean ε₂, smoothed by 0.1 eV, has peaks of 5.9 at 6.8 eV, 5.3 at 7.2 eV, 4.2 at 9.4 eV and 2.4 at 10.3 eV.", "If this gap lies between the filled and the empty d levels of Co, HSE06 may overstate it, since in pyrite it sets such levels over 1 eV farther apart than GW does (Zhang and Jiang, 2021, Front. Chem. 9, 747972). The onsets would then be too high, and the index too low."], "on_the_method": {"known_error": "In our test on pyrite, in which so large a shift was set by d levels, this method put the edge of absorption over 1 eV too high."}}, "run_times": {"this_property": ["HSE06 single point (10 atoms, 4×4×4 k-mesh): 6 s on 16 vCPUs (Intel Xeon).", "r²SCAN single point with independent-particle optics (10 atoms, 5×5×5 k-mesh, 58 bands, k·p interpolation between the k-points): 31 s on 4 vCPUs (Intel Xeon).", "r²SCAN single point with independent-particle optics (10 atoms, 5×5×5 k-mesh, 1 k-point for the optics, 20 empty bands): 8 s on 4 vCPUs (Intel Xeon).", "Together these used 4.2 vCPU-minutes."]}}